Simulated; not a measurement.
{"formula": "Ta2CrAl3", "space_group": "R-3m", "property": "magnetic ordering temperature, exchange couplings and magnons", "method": {"name": "r²SCAN linear response, with a classical Monte Carlo", "program": "The DFT code and UppASD 6.0.2"}, "notes": ["The spins are turned slightly, with all the electrons free to relax, and the energy is mapped on E = −Σ J e·e over pairs of unit vectors, so a positive J favours parallel spins.", "The response is on a k-mesh of 500 points, with 132 empty bands and a smearing of 0.1 eV.", "The model leaves out anisotropy, which can hold a collinear order against a small gain.", "The Curie–Weiss temperature is much rougher than an ordering temperature, and can have the wrong sign where couplings compete.", "A coupling's neighbours are the number of such pairs that an atom of its first site has, on average.", "The values leave out spin–orbit coupling.", "The remaining notes are on the crystal's structure and ground state.", "r²SCAN puts the magnetic metals Cr, Fe and Co too low in energy beside many of their compounds, so one that has been made can seem unstable, most of all where that element is among its competing phases.", "r²SCAN can give a metal moments that are too large, or that the real one lacks, and can choose the wrong order."], "caution": "Some of these results are doubtful; see the notes after them.", "structure": {"cell": {"a": 5.113, "c": 12.274}, "sites": [["Ta", "6c", 0, 0, 0.3757], ["Cr", "3a", 0, 0, 0], ["Al", "9d", 0.5, 0, 0.5]], "relaxed_in": "r²SCAN", "starting_structure": "a calculated one from the Alexandria database"}, "values": {"neel_temperature_K": null, "mean_field_temperature_K": null, "curie_weiss_temperature_K": -712, "model_keeps_the_order": false, "magnon_bandwidth_meV": null, "mean_spins_with_what_they_induce_μB": {"Cr": 2.9}, "chief_couplings": [{"pair": "Cr–Cr", "distance_Å": 5.05, "neighbours": 6, "spins": "67% opposed", "J_meV": -16.4}, {"pair": "Cr–Cr", "distance_Å": 5.11, "neighbours": 6, "spins": "67% opposed", "J_meV": -24.5}, {"pair": "Cr–Cr", "distance_Å": 7.18, "neighbours": 2, "spins": "parallel", "J_meV": 15.0}, {"pair": "Cr–Cr", "distance_Å": 7.18, "neighbours": 4, "spins": "parallel", "J_meV": 10.3}, {"pair": "Cr–Cr", "distance_Å": 8.7, "neighbours": 2, "spins": "parallel", "J_meV": -8.7}, {"pair": "Cr–Cr", "distance_Å": 8.7, "neighbours": 4, "spins": "opposed", "J_meV": 0.8}, {"pair": "Cr–Cr", "distance_Å": 8.82, "neighbours": 4, "spins": "opposed", "J_meV": 2.2}, {"pair": "Cr–Cr", "distance_Å": 8.82, "neighbours": 4, "spins": "opposed", "J_meV": 1.5}, {"pair": "Cr–Cr", "distance_Å": 8.82, "neighbours": 4, "spins": "parallel", "J_meV": 0.6}, {"pair": "Cr–Cr", "distance_Å": 8.86, "neighbours": 4, "spins": "opposed", "J_meV": -3.0}, {"pair": "Cr–Cr", "distance_Å": 8.86, "neighbours": 2, "spins": "parallel", "J_meV": -0.6}]}, "ground_state": {"method": "r²SCAN", "program": "dft", "energy_above_hull_meV_per_atom": 28, "magnetic_order": "antiferromagnetic"}, "notes_on_the_results": {"notes": ["In this calculation it is a metal.", "All of one atom's couplings add up to: Cr +130 meV. In such a sum each counts as positive where it favours this order. The model fades them out between 7 and 14 Å, and each sum is of the faded ones, though the chief couplings are given whole. Pairs that the crystal's symmetry relates have different couplings in this order, which no Heisenberg model on a rigid lattice would give. The couplings are therefore averaged, and then add up to: Cr +159 meV. In the model, parallel spins lie 172 meV per spin above this order, with the structure held.", "In the model this order is stable against every small turn, so no spiral, canting or other order lies lower. That is for the averaged couplings. With those that were calculated, a small turn lowers this order's energy markedly, so a canted state or another order may lie lower.", "In a classical Monte Carlo (UppASD) it orders at 411 K, against 616 K in mean field. Couplings that oppose this order cancel 39% of those that favour it. The Monte Carlo's figure is sensitive to errors in that share.", "Magnons, by UppASD's linear spin-wave theory without anisotropy: their band is 174 meV wide, and long waves travel at 81 km/s in the fastest direction and 52 in the slowest. The higher magnons would be broadened by the electrons' spin flips.", "Since the couplings that were calculated leave this order far from stable, neither its ordering temperatures nor its magnons count as values."]}, "run_times": {"this_property": ["r²SCAN single point (12 atoms, 90 k-points, spin-polarised, light settings): 10 s on 4 vCPUs (AMD EPYC).", "r²SCAN single point with exchange couplings (12 atoms, 500 k-points, spin-polarised): 18 min on 16 vCPUs (AMD EPYC).", "UppASD, classical Heisenberg Monte Carlo temperature scan with the model's ground state and spin waves (2 spins and 134 couplings per cell, supercells of some thousands of spins): 48 s on 16 vCPUs (AMD EPYC).", "Together these used 5.0 vCPU-hours."]}}